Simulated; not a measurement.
{"formula": "Mg2Pd3Au4", "space_group": "C2/m", "property": "plasma frequency and Fermi velocity", "method": {"name": "r²SCAN", "program": "The DFT code and BoltzTraP2 26.3.1", "known_error": "In our tests on 28 metals, its plasma frequencies missed the measured ones by 13% in the median and were mostly too high, most of all in the magnets Fe and FeSn, at 1.7 and 2.6 times the measured."}, "notes": ["BoltzTraP2 interpolated the bands from 1171 irreducible k-points. The sums over the Fermi surface are at 300 K, without spin–orbit coupling. The plasma frequency is Drude's, unscreened. All electrons are taken to have one mean free path λ, which isn't calculated. Correlations that make electrons heavier are left out."], "values": {"plasma_frequency_eV": 5.69, "rms_fermi_velocity_1e5_m_per_s": 8.16, "resistivity_times_mean_free_path_1e-16_ohm_m2": 13.0, "lowest_plasma_frequency_eV": 5.32, "highest_plasma_frequency_eV": 5.87, "resistivity_times_mean_free_path_along_best_axis_1e-16_ohm_m2": 12.4, "resistivity_times_mean_free_path_along_worst_axis_1e-16_ohm_m2": 13.9}, "structure": {"cell": {"a": 12.259, "b": 3.976, "c": 6.376, "beta": 108.76}, "sites": [["Mg", "4i", 0.3454, 0, 0.0058], ["Pd", "2a", 0, 0, 0], ["Pd", "4i", 0.1144, 0, 0.6757], ["Au", "4i", 0.2224, 0, 0.3169], ["Au", "4i", 0.4445, 0, 0.6651]], "relaxed_in": "r²SCAN", "starting_structure": "a calculated one from the Alexandria database"}, "ground_state": {"method": "r²SCAN", "program": "dft", "energy_above_hull_meV_per_atom": 64, "magnetic_order": "none"}, "notes_on_the_results": {"notes": ["The plasma frequency is 5.87 eV along b, 5.86 at 7° from the normal to the bc plane and 5.32 at 7° from c, with a root mean square of 5.69. On their own k-mesh, these sums have 0.30 states per eV and atom at the Fermi level.", "The resistivity times λ is 12.4 × 10⁻¹⁶ Ω m² along b, 12.8 at 7° from a and 13.9 at 7° from the normal to the ab plane, with a harmonic mean of 13.0."]}, "run_times": {"this_property": ["r²SCAN single point with band energies, 5 runs (9 atoms, 360 k-points): from 15 s (bands at 320 k-points) to 44 s (bands at 1,171 k-points) on 16 vCPUs, summing to 1.8 min.", "BoltzTraP2, band interpolation and Boltzmann transport, 3 runs (9 atoms, 5 bands): from 7 s (153 irreducible k-points) to 11 s (1,171 irreducible k-points) on 4 vCPUs (AMD EPYC), summing to 26 s.", "Together these used 31 vCPU-minutes."]}}